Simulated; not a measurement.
{"series": "Core levels after adsorption of the dimethylaminosilanes on bare monoclinic HfO₂(-111)", "what_changes": "the number of amino groups", "about": "These values are gathered from the members' own records, and the series may have further members that aren't given here. A pair of members is compared in the methods that have both. The methods disagree on it if two put it in opposite orders, each by more than any stated margin, and it's otherwise too close to tell if one is within that margin. Signs are counted likewise. A percentage is null where the mean size is within the margin. Agreement between methods doesn't show that they're right.", "quantities": [{"quantity": "Si 2p3/2 binding energy from the clean face's vacuum level, in eV", "methods_and_checks": ["Plane-wave PAW DFT in VASP 6.6.1, as the difference of total energies with and without a core hole, corrected on a surface for the hole's periodic images. Each functional takes the same structure, which r²SCAN+rVV10 in our DFT code relaxed, mostly from a learned potential's proposal. Each element's binding energies are tied to one measured line, so the functionals' agreement on their size shows little, and it's their changes between members that test them. The runs have a frozen core, and on our test molecules r²SCAN's 2p shifts of Al, Si, P and S were on average 6 to 7% larger than all-electron PySCF's, by up to 0.6 eV, and some metals' were off by as large a share or more. A small shift whose initial- and final-state parts nearly cancel can be off by a larger one. A member with unlike atoms of an element gives the sort that its note names. Unless the quantity names an element, that atom can be of another element from one member to the next, as the one that binds comes first. Outside metals each face has its own zero, its vacuum level, so a change of binding energy between faces includes that of their potentials, and spectra wouldn't show it as it stands. Members can differ in their site and coverage, and their own records have the known errors."], "members": [{"member": "SiH4", "note": "2p3/2 of Si in SiH4, bonded to 4 H, and to O of the surface; its sort is unchecked against measurements", "r²SCAN": 105.77, "HSE06": 105.84, "PBEsol": 105.68}, {"member": "SiH(NMe2)3", "note": "2p3/2 of Si in SiH(NMe2)3, bonded to H and 3 N, and to O of the surface; its sort is unchecked against measurements", "r²SCAN": 106.94, "HSE06": 107.05, "PBEsol": 106.78}], "agreement": {"margin": 0.1, "all methods": {"on_each_member's_sign": {"agree": 2, "disagree": 0}, "on_each_pair's_order": {"agree": 1, "disagree": 0}}, "HSE06 against r²SCAN": {"on_each_member's_sign": {"agree": 2, "disagree": 0}, "on_each_pair's_order": {"agree": 1, "disagree": 0}, "mean_difference": 0.09, "mean_absolute_difference_as_percent_of_the_mean_size": 0.1, "mean_absolute_difference_in_changes_between_members_as_percent_of_their_mean_size": 3.4}, "PBEsol against r²SCAN": {"on_each_member's_sign": {"agree": 2, "disagree": 0}, "on_each_pair's_order": {"agree": 1, "disagree": 0}, "mean_difference": -0.125, "mean_absolute_difference_as_percent_of_the_mean_size": 0.1, "mean_absolute_difference_in_changes_between_members_as_percent_of_their_mean_size": 6.0}}}, {"quantity": "shift of the named atom's line from the free molecule's, in eV", "methods_and_checks": ["Plane-wave PAW DFT in VASP 6.6.1, as the difference of total energies with and without a core hole, corrected on a surface for the hole's periodic images. Each functional takes the same structure, which r²SCAN+rVV10 in our DFT code relaxed, mostly from a learned potential's proposal. Each element's binding energies are tied to one measured line, so the functionals' agreement on their size shows little, and it's their changes between members that test them. The runs have a frozen core, and on our test molecules r²SCAN's 2p shifts of Al, Si, P and S were on average 6 to 7% larger than all-electron PySCF's, by up to 0.6 eV, and some metals' were off by as large a share or more. A small shift whose initial- and final-state parts nearly cancel can be off by a larger one. A member with unlike atoms of an element gives the sort that its note names. Unless the quantity names an element, that atom can be of another element from one member to the next, as the one that binds comes first. Outside metals each face has its own zero, its vacuum level, so a change of binding energy between faces includes that of their potentials, and spectra wouldn't show it as it stands. Members can differ in their site and coverage, and their own records have the known errors."], "members": [{"member": "SiH4", "note": "2p3/2 of Si in SiH4, bonded to 4 H, and to O of the surface; counted from free SiH4's Si bonded to 4 H; its sort is unchecked against measurements", "r²SCAN": -1.33, "HSE06": -1.26, "PBEsol": -1.42}, {"member": "SiH(NMe2)3", "note": "2p3/2 of Si in SiH(NMe2)3, bonded to H and 3 N, and to O of the surface; counted from free SiH(NMe2)3's Si bonded to H and 3 N; its sort is unchecked against measurements", "r²SCAN": 0.78, "HSE06": 0.84, "PBEsol": 0.7}], "agreement": {"margin": 0.1, "all methods": {"on_each_member's_sign": {"agree": 2, "disagree": 0}, "on_each_pair's_order": {"agree": 1, "disagree": 0}}, "HSE06 against r²SCAN": {"on_each_member's_sign": {"agree": 2, "disagree": 0}, "on_each_pair's_order": {"agree": 1, "disagree": 0}, "mean_difference": 0.065, "mean_absolute_difference_as_percent_of_the_mean_size": 6.2, "mean_absolute_difference_in_changes_between_members_as_percent_of_their_mean_size": 0.5}, "PBEsol against r²SCAN": {"on_each_member's_sign": {"agree": 2, "disagree": 0}, "on_each_pair's_order": {"agree": 1, "disagree": 0}, "mean_difference": -0.085, "mean_absolute_difference_as_percent_of_the_mean_size": 8.1, "mean_absolute_difference_in_changes_between_members_as_percent_of_their_mean_size": 0.5}}}, {"quantity": "shift from the substrate's own line, of a surface atom that the species has changed, in eV", "methods_and_checks": ["Plane-wave PAW DFT in VASP 6.6.1, as the difference of total energies with and without a core hole, corrected on a surface for the hole's periodic images. Each functional takes the same structure, which r²SCAN+rVV10 in our DFT code relaxed, mostly from a learned potential's proposal. Each element's binding energies are tied to one measured line, so the functionals' agreement on their size shows little, and it's their changes between members that test them. The runs have a frozen core, and on our test molecules r²SCAN's 2p shifts of Al, Si, P and S were on average 6 to 7% larger than all-electron PySCF's, by up to 0.6 eV, and some metals' were off by as large a share or more. A small shift whose initial- and final-state parts nearly cancel can be off by a larger one. A member with unlike atoms of an element gives the sort that its note names. Unless the quantity names an element, that atom can be of another element from one member to the next, as the one that binds comes first. Outside metals each face has its own zero, its vacuum level, so a change of binding energy between faces includes that of their potentials, and spectra wouldn't show it as it stands. Members can differ in their site and coverage, and their own records have the known errors."], "members": [{"member": "SiH4", "note": "1s of surface O bonded to 2 Hf, and to Si of the species; its sort is unchecked against measurements", "r²SCAN": -0.12, "HSE06": -0.14, "PBEsol": -0.13}, {"member": "SiH(NMe2)3", "note": "4f7/2 of surface Hf bonded to 6 O, and to N of the species; its sort is unchecked against measurements", "r²SCAN": 0.04, "HSE06": 0.06, "PBEsol": 0.02}], "agreement": {"margin": 0.1, "all methods": {"on_each_member's_sign": {"agree": 1, "disagree": 0, "too_close_to_tell": 1}, "on_each_pair's_order": {"agree": 1, "disagree": 0}}, "HSE06 against r²SCAN": {"on_each_member's_sign": {"agree": 1, "disagree": 0, "too_close_to_tell": 1}, "on_each_pair's_order": {"agree": 1, "disagree": 0}, "mean_difference": 0.0, "mean_absolute_difference_as_percent_of_the_mean_size": null, "mean_absolute_difference_in_changes_between_members_as_percent_of_their_mean_size": 25.0}, "PBEsol against r²SCAN": {"on_each_member's_sign": {"agree": 1, "disagree": 0, "too_close_to_tell": 1}, "on_each_pair's_order": {"agree": 1, "disagree": 0}, "mean_difference": -0.015, "mean_absolute_difference_as_percent_of_the_mean_size": null, "mean_absolute_difference_in_changes_between_members_as_percent_of_their_mean_size": 6.2}}}]}